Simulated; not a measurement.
{"formula": "CeIn2", "space_group": "Imma", "property": "a calculation that gave no result", "of": {"calculation": "magnetocrystalline anisotropy", "settings": {"functional": "r2SCAN", "self-consistent": false}}, "method": {"name": "magnetocrystalline anisotropy, for the crystal as relaxed in r²SCAN", "program": "dft"}, "notes": ["The remaining notes are on the crystal's structure and ground state.", "r²SCAN leaves the 4f electron of trivalent Ce at the Fermi level, which can make an insulator a metal. A partly filled 4f shell has several states in r²SCAN, and a calculation can end in one that is up to 0.1 eV per atom above the lowest.", "r²SCAN can give a metal moments that are too large, or that the real one lacks, and can choose the wrong order."], "caution": "The crystal's structure or ground state is in some doubt; see the notes after the results.", "structure": {"cell": {"a": 4.76, "b": 7.655, "c": 9.144}, "sites": [["Ce", "4e", 0, 0.25, 0.0596], ["In", "8h", 0, 0.0514, 0.6591]], "relaxed_in": "r²SCAN", "starting_structure": "a calculated one from the Open Quantum Materials Database"}, "ground_state": {"method": "r²SCAN", "program": "dft", "energy_above_hull_meV_per_atom": 0, "magnetic_order": "ferromagnetic", "kind_of_order_is_decided_in_this_method": false}, "notes_on_the_results": {"notes": ["The anisotropy is not settled, since the spins' response to spin–orbit coupling could not be solved.", "The remaining notes are on the crystal's structure and ground state.", "Learned potentials relaxed some other structures of this formula and put them higher, and DFT didn't calculate them, so one may still be lower.", "The magnetic order is undecided, since the lowest states are too close to rank with confidence."]}, "run_times": {"this_calculation": ["r²SCAN single point with force-theorem magnetic anisotropy, stopped by an error (6 atoms, 256 k-points, spin-polarised): 43 s on 16 vCPUs (AMD EPYC)."]}}